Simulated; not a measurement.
{"material": "amorphous Si₀.₈In₀.₂O₁.₁₆N₀.₅ on 4H-SiC", "family": "amorphous insulators on GaN and silicon carbide", "design": {"channel": "4H-SiC", "host": "Si", "guest": "In", "share": 0.2, "nitrogen": 0.3}, "what": "one cell of amorphous Si₀.₈In₀.₂O₁.₁₆N₀.₅", "formula": "In9N23O53Si37", "method": "Quenched from the melt with the learned potential PET-MAD, which also gave the vibrations, and relaxed with its cell in r²SCAN (our DFT code). The gap with vibrations is from one snapshot, so its difference from the gap at rest is noisy. A gap is at Γ. It passes over one filled level for every 20 anions, and up to as many empty ones that are spread over fewer than ten atoms. The optical permittivity is from r²SCAN in VASP.", "check_against_measurements": {"summary": "Barriers for holes were compared with 18 photoemission values from three groups, mostly of simple oxides on GaN. A change of insulator within one group's values was 0.63 eV off, against 1.03 eV for predicting no change, but among the metal oxides alone it was hardly better than predicting no change. Barriers for electrons failed the same check (1.6 eV off, no better than no change), and oxynitrides, the interface's own dipole and the other properties are unchecked.", "properties": {"barrier for holes": {"bar": "missed, with an error in a change of 0.63 eV, where 0.5 was allowed and predicting no change gives 1.03", "least_change_taken_as_resolved": "0.65 eV"}}, "failed": {"barrier for electrons": "an error in a change of 1.63 eV, against a bar of 0.50 and 1.60 for predicting no change"}}, "known_limit": "Against 12 measured cases on GaN and SiC, ten of this method's conduction edges were within about 0.8 eV, as often high as low. MgO's was about 3 eV too low, and that of an oxide of Al and Ti 1.5 eV too high. So a change in the barrier for electrons between insulators was no better than predicting none.", "caveats": ["By our own rule, a cell is partly crystallised if its cations' strongest Bragg peak is over half a perfect crystal's. Glassy ones have 0.15 to 0.4 of it, and some lie between.", "The hybrid's gaps of these glasses can miss those of real films by about 2 eV either way. Silica's is 9.9 eV against a measured 8.9 (Afanas'ev and Stesmans, 2000), and MgO's barriers on GaN are 2.3 eV for holes and 0.1 for electrons, against a measured 1.2 and 2.8 (Supardan and colleagues, 2019)."], "quench_ps": 13.8, "partly_crystallised": false, "density_g_cm3": 2.896, "optical_permittivity_zz": 2.644, "gap_ev": {"r2scan": 1.97, "hse06": 2.952, "dielectric_dependent_pbe0": 4.847, "dielectric_dependent_pbe0_with_vibrations": 5.862}, "cations": {"In": {"anions_around": 3.667, "median_bond_angstrom": 2.083}, "Si": {"anions_around": 4.0, "median_bond_angstrom": 1.657}}, "largest_force_left_ev_angstrom": 0.028, "structure_from_learned_potential": {"lattice_angstrom": [[12.209, 0.0, 0.0], [0.0, 12.209, 0.0], [0.0, 0.0, 12.209]], "sites_fractional": [["In", 0.282, 0.3027, 0.3429], ["Si", 0.1108, 0.5058, 0.3922], ["O", 0.9872, 0.9811, 0.4227], ["In", 0.2945, 0.8117, 0.398], ["N", 0.8969, 0.266, 0.9266], ["N", 0.2642, 0.9483, 0.7902], ["N", 0.8519, 0.8022, 0.9688], ["Si", 0.0476, 0.4456, 0.6913], ["Si", 0.9416, 0.9668, 0.7199], ["N", 0.137, 0.2056, 0.9047], ["Si", 0.3214, 0.5475, 0.2619], ["N", 0.1344, 0.2182, 0.2976], ["In", 0.2686, 0.9914, 0.0843], ["N", 0.6145, 0.3739, 0.167], ["N", 0.6555, 0.9279, 0.3253], ["N", 0.7798, 0.2224, 0.1179], ["Si", 0.0176, 0.6462, 0.2025], ["Si", 0.8122, 0.4322, 0.6893], ["N", 0.3971, 0.0269, 0.9743], ["Si", 0.0306, 0.2937, 0.8866], ["O", 0.6998, 0.4502, 0.6171], ["O", 0.1595, 0.8941, 0.9775], ["O", 0.0076, 0.0078, 0.8309], ["O", 0.6212, 0.0212, 0.9492], ["O", 0.9989, 0.2306, 0.1234], ["Si", 0.0276, 0.8815, 0.5049], ["O", 0.3265, 0.3388, 0.9358], ["O", 0.0257, 0.5908, 0.9524], ["In", 0.1647, 0.0805, 0.798], ["O", 0.1276, 0.0619, 0.1312], ["O", 0.2717, 0.7194, 0.0629], ["In", 0.3924, 0.3454, 0.7884], ["Si", 0.208, 0.2998, 0.9805], ["O", 0.5525, 0.1881, 0.0569], ["O", 0.524, 0.0005, 0.1516], ["Si", 0.6046, 0.9082, 0.8757], ["O", 0.1402, 0.7401, 0.8381], ["N", 0.7085, 0.6209, 0.0058], ["Si", 0.7787, 0.1166, 0.2078], ["Si", 0.0217, 0.4835, 0.0368], ["O", 0.2504, 0.5722, 0.9163], ["O", 0.5024, 0.9465, 0.7922], ["O", 0.927, 0.4665, 0.6317], ["Si", 0.5727, 0.0268, 0.2711], ["O", 0.7915, 0.6754, 0.798], ["Si", 0.4677, 0.0029, 0.4831], ["O", 0.4097, 0.8873, 0.4874], ["Si", 0.4478, 0.232, 0.5503], ["O", 0.7132, 0.8878, 0.8016], ["O", 0.2695, 0.8817, 0.2141], ["N", 0.3485, 0.2889, 0.6365], ["N", 0.0373, 0.6156, 0.3357], ["O", 0.0389, 0.3926, 0.4089], ["Si", 0.9096, 0.0859, 0.416], ["O", 0.4533, 0.51, 0.2749], ["In", 0.5376, 0.3548, 0.3121], ["O", 0.4736, 0.047, 0.3555], ["O", 0.1855, 0.2552, 0.4849], ["O", 0.0693, 0.5349, 0.148], ["Si", 0.8242, 0.7527, 0.4336], ["In", 0.9949, 0.8865, 0.9586], ["Si", 0.7561, 0.8785, 0.2379], ["O", 0.768, 0.6434, 0.4048], ["Si", 0.7289, 0.5804, 0.8675], ["N", 0.5711, 0.8063, 0.953], ["Si", 0.7975, 0.715, 0.0689], ["Si", 0.326, 0.6035, 0.0252], ["O", 0.7874, 0.9895, 0.1643], ["O", 0.1534, 0.3959, 0.6308], ["O", 0.1466, 0.1768, 0.6679], ["O", 0.6838, 0.3243, 0.955], ["N", 0.7979, 0.4655, 0.8274], ["O", 0.5994, 0.5986, 0.837], ["O", 0.9115, 0.8434, 0.7614], ["N", 0.1402, 0.8086, 0.464], ["O", 0.8486, 0.8346, 0.3205], ["N", 0.2365, 0.4693, 0.3397], ["O", 0.7863, 0.0595, 0.4723], ["N", 0.9486, 0.7629, 0.5012], ["O", 0.7201, 0.7843, 0.1532], ["O", 0.3517, 0.8115, 0.8967], ["Si", 0.5684, 0.6749, 0.946], ["N", 0.7587, 0.292, 0.7293], ["Si", 0.2237, 0.8385, 0.8699], ["Si", 0.7848, 0.3289, 0.8673], ["Si", 0.0596, 0.6906, 0.4544], ["O", 0.6554, 0.1338, 0.2633], ["O", 0.4128, 0.1015, 0.5507], ["Si", 0.8947, 0.2858, 0.0667], ["Si", 0.6532, 0.2748, 0.0765], ["O", 0.5975, 0.9985, 0.5289], ["O", 0.0946, 0.5502, 0.7561], ["O", 0.844, 0.0468, 0.6888], ["O", 0.9058, 0.4216, 0.0734], ["O", 0.1149, 0.5783, 0.5097], ["O", 0.0952, 0.7524, 0.1736], ["N", 0.4646, 0.6057, 0.0101], ["O", 0.2224, 0.2554, 0.1065], ["O", 0.0067, 0.3448, 0.7676], ["Si", 0.1293, 0.6087, 0.8686], ["Si", 0.8088, 0.8007, 0.8326], ["O", 0.8779, 0.1256, 0.2943], ["N", 0.5822, 0.2431, 0.5983], ["Si", 0.2306, 0.7575, 0.1828], ["N", 0.2939, 0.6827, 0.2821], ["Si", 0.5233, 0.0596, 0.0304], ["O", 0.9703, 0.1935, 0.4664], ["Si", 0.6995, 0.9487, 0.457], ["Si", 0.0704, 0.263, 0.4104], ["Si", 0.6306, 0.3479, 0.6766], ["In", 0.5554, 0.5227, 0.1229], ["N", 0.0978, 0.3893, 0.9707], ["N", 0.4358, 0.2839, 0.4186], ["O", 0.7519, 0.8434, 0.5105], ["O", 0.0305, 0.9462, 0.6228], ["O", 0.5479, 0.3887, 0.7689], ["In", 0.7198, 0.1363, 0.6303], ["Si", 0.118, 0.1884, 0.1655], ["O", 0.8986, 0.6657, 0.1431], ["Si", 0.3882, 0.9399, 0.8591], ["Si", 0.2097, 0.2756, 0.6148], ["O", 0.3035, 0.5205, 0.1284]]}, "structure_after_r2scan": {"lattice_angstrom": [[11.929, -0.071, -0.125], [-0.071, 12.316, -0.097], [-0.125, -0.097, 12.657]], "sites_fractional": [["In", 0.2888, 0.3156, 0.351], ["Si", 0.106, 0.5098, 0.385], ["O", 0.9941, 0.9839, 0.4262], ["In", 0.2945, 0.8121, 0.3934], ["N", 0.899, 0.2634, 0.9325], ["N", 0.2547, 0.9466, 0.7972], ["N", 0.8526, 0.8029, 0.9644], ["Si", 0.0488, 0.4404, 0.7031], ["Si", 0.9375, 0.9582, 0.7143], ["N", 0.1433, 0.2054, 0.905], ["Si", 0.3208, 0.5496, 0.26], ["N", 0.1416, 0.2261, 0.2971], ["In", 0.2715, 0.9858, 0.0869], ["N", 0.611, 0.3658, 0.1657], ["N", 0.6529, 0.9326, 0.3175], ["N", 0.7838, 0.22, 0.1191], ["Si", 0.0189, 0.6498, 0.1999], ["Si", 0.8114, 0.4279, 0.705], ["N", 0.3953, 0.0203, 0.9756], ["Si", 0.0339, 0.2921, 0.8933], ["O", 0.6963, 0.4472, 0.6361], ["O", 0.1529, 0.8966, 0.9801], ["O", 0.0034, 0.0085, 0.8217], ["O", 0.6243, 0.0099, 0.9561], ["O", 0.0055, 0.2293, 0.124], ["Si", 0.0276, 0.8808, 0.5025], ["O", 0.3338, 0.3391, 0.9376], ["O", 0.0184, 0.5813, 0.9527], ["In", 0.1639, 0.0846, 0.7931], ["O", 0.1367, 0.0654, 0.138], ["O", 0.2782, 0.7259, 0.0686], ["In", 0.3846, 0.337, 0.7891], ["Si", 0.215, 0.2981, 0.9852], ["O", 0.5546, 0.1814, 0.0531], ["O", 0.5204, 0.0027, 0.1501], ["Si", 0.6023, 0.9004, 0.8795], ["O", 0.1267, 0.739, 0.8463], ["N", 0.7122, 0.6237, 0.0035], ["Si", 0.7828, 0.1178, 0.2072], ["Si", 0.024, 0.4815, 0.0394], ["O", 0.2444, 0.5774, 0.926], ["O", 0.4979, 0.9422, 0.8001], ["O", 0.9256, 0.4604, 0.6459], ["Si", 0.5707, 0.0316, 0.266], ["O", 0.7909, 0.6695, 0.8016], ["Si", 0.4656, 0.0145, 0.4697], ["O", 0.4096, 0.8985, 0.4747], ["Si", 0.4512, 0.2379, 0.5484], ["O", 0.7098, 0.8815, 0.8049], ["O", 0.2764, 0.8837, 0.2165], ["N", 0.3516, 0.2928, 0.6335], ["N", 0.0343, 0.6188, 0.3291], ["O", 0.0349, 0.3955, 0.4003], ["Si", 0.9151, 0.0867, 0.4118], ["O", 0.4508, 0.4996, 0.2708], ["In", 0.5474, 0.3525, 0.3128], ["O", 0.4719, 0.0576, 0.3471], ["O", 0.1857, 0.2665, 0.4842], ["O", 0.0716, 0.5409, 0.1449], ["Si", 0.8177, 0.7568, 0.4228], ["In", 0.9853, 0.9064, 0.9572], ["Si", 0.7547, 0.8819, 0.2335], ["O", 0.7585, 0.6497, 0.3908], ["Si", 0.7308, 0.5772, 0.8732], ["N", 0.5669, 0.7976, 0.9488], ["Si", 0.7988, 0.7208, 0.0648], ["Si", 0.324, 0.6088, 0.03], ["O", 0.7877, 0.9918, 0.1642], ["O", 0.1513, 0.3943, 0.6371], ["O", 0.1508, 0.1767, 0.6637], ["O", 0.6854, 0.3217, 0.9618], ["N", 0.8003, 0.4619, 0.8382], ["O", 0.5967, 0.5877, 0.8454], ["O", 0.9079, 0.8382, 0.7587], ["N", 0.1411, 0.8082, 0.4615], ["O", 0.8472, 0.8394, 0.3162], ["N", 0.2335, 0.4754, 0.3351], ["O", 0.7907, 0.0617, 0.4649], ["N", 0.9443, 0.7641, 0.4911], ["O", 0.7218, 0.7913, 0.1455], ["O", 0.342, 0.8089, 0.8981], ["Si", 0.5712, 0.6674, 0.9507], ["N", 0.761, 0.2885, 0.7398], ["Si", 0.2118, 0.8397, 0.8738], ["Si", 0.7849, 0.3264, 0.8751], ["Si", 0.0565, 0.6924, 0.4467], ["O", 0.6574, 0.1373, 0.2603], ["O", 0.4095, 0.1104, 0.5367], ["Si", 0.8994, 0.2837, 0.0685], ["Si", 0.6546, 0.2699, 0.0769], ["O", 0.5984, 0.0089, 0.5149], ["O", 0.0977, 0.5462, 0.7645], ["O", 0.8366, 0.0349, 0.6806], ["O", 0.9078, 0.418, 0.0762], ["O", 0.1114, 0.5811, 0.4991], ["O", 0.1003, 0.7544, 0.1777], ["N", 0.4647, 0.603, 0.0149], ["O", 0.2317, 0.2564, 0.1071], ["O", 0.0118, 0.3419, 0.7782], ["Si", 0.1222, 0.6094, 0.8749], ["Si", 0.8078, 0.7956, 0.8323], ["O", 0.8849, 0.1233, 0.2927], ["N", 0.5863, 0.2414, 0.6016], ["Si", 0.2379, 0.7598, 0.185], ["N", 0.3027, 0.6852, 0.2798], ["Si", 0.5244, 0.0532, 0.03], ["O", 0.9742, 0.197, 0.4596], ["Si", 0.6993, 0.9542, 0.4459], ["Si", 0.0722, 0.2688, 0.4042], ["Si", 0.6303, 0.3407, 0.6876], ["In", 0.5358, 0.5032, 0.1189], ["N", 0.1018, 0.3855, 0.9792], ["N", 0.446, 0.2979, 0.4253], ["O", 0.7465, 0.8478, 0.4968], ["O", 0.0272, 0.9384, 0.6211], ["O", 0.5468, 0.3715, 0.779], ["In", 0.7199, 0.1336, 0.6272], ["Si", 0.1278, 0.1917, 0.1688], ["O", 0.9005, 0.673, 0.1388], ["Si", 0.3823, 0.9349, 0.8637], ["Si", 0.2094, 0.2773, 0.6116], ["O", 0.3022, 0.5267, 0.1291]]}, "run_times": ["r²SCAN and HSE06 on the channel's crystal in our DFT code (8 atoms): 8 s on 16 vCPUs (Intel Xeon).", "melt, quench and vibrations of the glass with PET-MAD, 6 runs (122 atoms): 2,942 to 3,242 s each on 4 vCPUs (AMD EPYC).", "r²SCAN relaxation of the glass in our DFT code, 5 runs (122 atoms): 268 to 362 s each on 16 vCPUs (Intel Xeon).", "levels of the glass in our DFT code, once with HSE06 and twice with dielectric-dependent PBE0, 5 runs (122 atoms): 294 to 440 s each on 16 vCPUs (Intel Xeon).", "r²SCAN relaxation of the glass in our DFT code, with no result: 646 s on 16 vCPUs (Intel Xeon).", "melt and quench of the insulator on the channel with PET-MAD, 10 runs (295 atoms): 784 to 2,052 s each on 16 vCPUs (AMD EPYC, Intel Xeon).", "r²SCAN relaxation of the stack in our DFT code, 10 runs (391 atoms): 206 to 407 s each on 16 vCPUs (Intel Xeon)."]}